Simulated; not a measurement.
{"material": "amorphous Al₀.₈Hf₀.₂O₁.₆ on monolayer WSe₂", "family": "amorphous insulators on monolayer channels", "design": {"channel": "WSe2", "host": "Al", "guest": "Hf", "share": 0.2, "nitrogen": 0}, "what": "one periodic stack of amorphous Al₀.₈Hf₀.₂O₁.₆ and monolayer WSe₂, with two interfaces", "formula": "Al44Hf11W12H8O92Se24", "method": "A stack is periodic, with one perfect trigonal prismatic sheet of 12 formula units between the two faces of a film of the insulator. The film was melted and quenched alone by the learned potential PET-MAD, with every mass set to 25 u, and four hydrogens on each face, which extra anions balance (two H₂O in an oxide). Restraints kept it within 21 Å, the anions apart, and each hydrogen on an anion near its face. That potential, with D3's dispersion, laid the sheet on the film and set the stack's height. Then r²SCAN+rVV10 relaxed its atoms for up to about eight steps at Γ, and r²SCAN at one other k-point lined up the sheet and the film's middle by the potentials at their atoms. The insulator's edges are medians over 6 cells of the glass alone, which PET-MAD quenched and r²SCAN relaxed. They are from PBE0 with 1/ε∞ of exact exchange, in one snapshot of PET-MAD's zero-point and 300 K vibrations. The sheet is cut from the 2H crystal, as r²SCAN+rVV10 relaxes that. Its edges are the free sheet's in HSE06, each moved as spin–orbit coupling moves r²SCAN's. The code is our DFT code, but for the crystal, the spin–orbit shifts and the glass's ε∞, which are VASP's.", "check_against_measurements": {"summary": "This method failed its check, against 20 barriers for holes by photoemission on MoS₂ and WS₂ of one or more layers. A change of insulator was 1.31 eV off (root mean square), where 0.5 was allowed and predicting no change gives 1.28. The values were 1.0 eV off, and the worst, one each of TiO₂ and ZnO, 2.5 eV. Three changes of channel on silica were 0.95 eV off, against 0.57. Six conduction edges by internal photoemission were from 0.4 eV too low to 1.4 eV too high. These figures are from before hydrogen was tethered to the anions in the melt. The channel's gap, which the barrier for electrons subtracts, is unchecked, as are the density, the permittivity and the bonds.", "properties": {}}, "caveats": ["The barriers rest on the dipoles of the film's faces, which the potential and the assumed amount of hydrogen set, and the standard errors leave that out. The potential feels no long-range field, and nothing keeps a film unpolarised. So a stack's barriers are for the film's middle, between faces whose own can differ by 2 eV. An insulator that is grown on a sheet may meet it quite differently, and its screening of the sheet's gap isn't included.", "A stack has a gap if r²SCAN gives it over 0.3 eV at its one k-point. The others are averaged in, and the mean is unsound if they are the majority.", "By our own rule, a cell is partly crystallised if its cations' strongest Bragg peak is over half a perfect crystal's. Glassy ones have 0.15 to 0.4 of it, and some lie between.", "The hybrid's gaps of these glasses can miss those of real films by about 2 eV either way. Silica's is 9.9 eV against a measured 8.9 (Afanas'ev and Stesmans, 2000).", "The quick quench leaves defects in some films, such as molecules of water, or silicon with under four anions."], "this_stack": {"electron_barrier_ev": 1.491, "hole_barrier_ev": 3.825, "r2scan_gap_at_one_k_point_ev": 2.279}, "mean_of_all_stacks": {"electron_barrier_ev": 1.613, "hole_barrier_ev": 3.702, "percent_with_a_gap": 100.0}, "partly_crystallised": false, "strongest_bragg_peak_of_the_cations": 0.198, "closest_pair_across_without_hydrogen": {"atoms": "Se–O", "angstrom": 3.0}, "hydrogens_on_no_anion": 0, "oxygens_with_two_or_more_hydrogens": 0, "quench_ps": 14.4, "structure_from_learned_potential": {"lattice_angstrom": [[11.424, 0.0, 0.0], [-5.712, 9.894, 0.0], [0.0, 0.0, 27.652]], "sites_fractional": [["W", 0.1852, 0.6704, 0.0622], ["Se", 0.8514, 0.3375, 0.0018], ["Se", 0.8513, 0.337, 0.1221], ["W", 0.3526, 0.0036, 0.0618], ["Se", 0.0187, 0.6703, 0.0019], ["Se", 0.0185, 0.6712, 0.122], ["W", 0.1842, 0.1725, 0.0609], ["Se", 0.8509, 0.8367, 0.0015], ["Se", 0.8513, 0.8375, 0.1218], ["W", 0.351, 0.5034, 0.0616], ["Se", 0.0169, 0.1707, 0.0009], ["Se", 0.0178, 0.1704, 0.1217], ["W", 0.5189, 0.8371, 0.0622], ["Se", 0.1845, 0.5041, 0.0016], ["Se", 0.1845, 0.5035, 0.122], ["W", 0.5184, 0.3374, 0.0617], ["Se", 0.1848, 0.004, 0.0019], ["Se", 0.1849, 0.0058, 0.1204], ["W", 0.6847, 0.6703, 0.0618], ["Se", 0.3525, 0.3382, 0.0011], ["Se", 0.3509, 0.3367, 0.1215], ["W", 0.851, 0.004, 0.0616], ["Se", 0.5181, 0.6703, 0.0017], ["Se", 0.5176, 0.6696, 0.1221], ["W", 0.6848, 0.1704, 0.0619], ["Se", 0.3527, 0.8361, 0.0026], ["Se", 0.3518, 0.8375, 0.1221], ["W", 0.8514, 0.5039, 0.0621], ["Se", 0.5182, 0.1701, 0.0016], ["Se", 0.5176, 0.1702, 0.122], ["W", 0.0168, 0.8366, 0.0616], ["Se", 0.6859, 0.5042, 0.002], ["Se", 0.6844, 0.5036, 0.1221], ["W", 0.0178, 0.3369, 0.0617], ["Se", 0.6843, 0.0038, 0.0015], ["Se", 0.6851, 0.0043, 0.1222], ["O", 0.6676, 0.3824, 0.3143], ["Al", 0.4068, 0.4433, 0.4879], ["O", 0.0444, 0.9527, 0.4806], ["Al", 0.1667, 0.0831, 0.813], ["O", 0.304, 0.0077, 0.3118], ["Al", 0.8907, 0.2318, 0.7007], ["Al", 0.3648, 0.8939, 0.7225], ["Al", 0.4609, 0.5686, 0.3811], ["O", 0.1913, 0.8166, 0.6177], ["O", 0.8595, 0.9326, 0.7162], ["Al", 0.7743, 0.0347, 0.4592], ["Al", 0.0947, 0.8329, 0.7572], ["O", 0.6993, 0.3834, 0.4107], ["O", 0.0236, 0.5644, 0.4047], ["O", 0.0037, 0.2073, 0.7399], ["O", 0.0493, 0.7797, 0.2941], ["O", 0.2342, 0.4301, 0.707], ["Al", 0.2059, 0.6533, 0.7924], ["Al", 0.6226, 0.7563, 0.4642], ["O", 0.3628, 0.2232, 0.3809], ["O", 0.8059, 0.7493, 0.6368], ["O", 0.2215, 0.2316, 0.4685], ["Al", 0.2674, 0.8674, 0.8491], ["Al", 0.7081, 0.2307, 0.4047], ["Hf", 0.4239, 0.1441, 0.5263], ["Al", 0.3253, 0.7789, 0.6224], ["O", 0.0553, 0.3874, 0.4981], ["O", 0.637, 0.1636, 0.6397], ["O", 0.9517, 0.4827, 0.2799], ["Al", 0.7406, 0.5655, 0.6393], ["O", 0.6309, 0.279, 0.5528], ["Al", 0.2187, 0.9877, 0.6052], ["O", 0.0639, 0.1572, 0.8208], ["O", 0.497, 0.0165, 0.7596], ["Hf", 0.7334, 0.871, 0.3476], ["O", 0.8446, 0.2851, 0.3606], ["Al", 0.9448, 0.0425, 0.7705], ["O", 0.0223, 0.6862, 0.7238], ["O", 0.7622, 0.7211, 0.3084], ["Hf", 0.6579, 0.3929, 0.8396], ["Al", 0.9295, 0.1808, 0.3641], ["O", 0.0952, 0.2408, 0.3795], ["O", 0.59, 0.4591, 0.8898], ["O", 0.1132, 0.4067, 0.603], ["O", 0.8201, 0.295, 0.7535], ["Al", 0.1504, 0.4685, 0.6604], ["O", 0.7993, 0.8694, 0.467], ["O", 0.2882, 0.0348, 0.8307], ["O", 0.2785, 0.4294, 0.5269], ["O", 0.378, 0.755, 0.5645], ["O", 0.7195, 0.0676, 0.7109], ["O", 0.2419, 0.8605, 0.9096], ["O", 0.3039, 0.7264, 0.7403], ["Al", 0.9844, 0.2452, 0.5901], ["Hf", 0.4241, 0.6332, 0.7141], ["O", 0.3452, 0.5383, 0.7889], ["Al", 0.6017, 0.4128, 0.5614], ["O", 0.8616, 0.9174, 0.5674], ["O", 0.1486, 0.7634, 0.4861], ["O", 0.5589, 0.7601, 0.7711], ["Hf", 0.3437, 0.0263, 0.3793], ["O", 0.8501, 0.4796, 0.829], ["O", 0.3629, 0.0605, 0.4621], ["O", 0.36, 0.6111, 0.3487], ["Al", 0.6064, 0.9883, 0.6569], ["O", 0.5802, 0.8585, 0.3158], ["O", 0.9153, 0.8643, 0.3769], ["O", 0.8817, 0.0631, 0.3133], ["O", 0.3826, 0.1296, 0.6089], ["O", 0.1386, 0.7622, 0.8079], ["O", 0.9169, 0.152, 0.6452], ["Al", 0.5457, 0.3195, 0.3684], ["O", 0.8719, 0.4717, 0.4861], ["O", 0.8889, 0.6802, 0.4555], ["O", 0.4247, 0.9167, 0.6623], ["O", 0.7746, 0.9963, 0.7911], ["O", 0.7475, 0.5043, 0.7016], ["Al", 0.6686, 0.153, 0.5762], ["O", 0.1652, 0.8853, 0.4113], ["O", 0.6053, 0.73, 0.4002], ["O", 0.8503, 0.2345, 0.8403], ["O", 0.2827, 0.2239, 0.7761], ["O", 0.5261, 0.6628, 0.8737], ["O", 0.7071, 0.5811, 0.5701], ["Al", 0.2146, 0.8707, 0.2747], ["O", 0.5551, 0.3844, 0.7825], ["Al", 0.841, 0.4221, 0.327], ["O", 0.3592, 0.8467, 0.3774], ["O", 0.0626, 0.1684, 0.5572], ["O", 0.0653, 0.5899, 0.5539], ["O", 0.292, 0.6331, 0.654], ["O", 0.0889, 0.9903, 0.638], ["Al", 0.8595, 0.533, 0.4233], ["Al", 0.4553, 0.6887, 0.8228], ["Al", 0.2465, 0.2722, 0.4069], ["O", 0.2604, 0.9622, 0.7353], ["Al", 0.8206, 0.7498, 0.5713], ["Al", 0.9666, 0.0179, 0.5192], ["O", 0.0372, 0.9448, 0.7803], ["O", 0.2301, 0.9981, 0.5416], ["O", 0.2189, 0.8866, 0.2122], ["Al", 0.9189, 0.5373, 0.6946], ["Al", 0.9241, 0.8428, 0.4387], ["Hf", 0.6933, 0.1179, 0.7844], ["O", 0.518, 0.0387, 0.54], ["Al", 0.1215, 0.2752, 0.5027], ["O", 0.9837, 0.4189, 0.686], ["O", 0.2889, 0.6441, 0.4648], ["O", 0.7864, 0.036, 0.3949], ["O", 0.3009, 0.7708, 0.2821], ["O", 0.5838, 0.1946, 0.8234], ["O", 0.5497, 0.156, 0.3772], ["O", 0.5192, 0.5341, 0.7033], ["Al", 0.0362, 0.6832, 0.5962], ["O", 0.9384, 0.1265, 0.4823], ["Hf", 0.9104, 0.9586, 0.6442], ["Al", 0.578, 0.4275, 0.7204], ["O", 0.5409, 0.6104, 0.4954], ["O", 0.8426, 0.2381, 0.5582], ["O", 0.6439, 0.973, 0.5949], ["Al", 0.5236, 0.2266, 0.6449], ["O", 0.0942, 0.4725, 0.7955], ["Al", 0.9203, 0.3891, 0.8054], ["O", 0.5815, 0.8225, 0.6836], ["Al", 0.6925, 0.5491, 0.324], ["O", 0.8488, 0.5863, 0.3559], ["Al", 0.9802, 0.6442, 0.5054], ["O", 0.4687, 0.346, 0.5194], ["Al", 0.1896, 0.9362, 0.478], ["Al", 0.8799, 0.3248, 0.5001], ["Al", 0.4093, 0.7733, 0.3308], ["O", 0.5895, 0.3986, 0.6273], ["O", 0.3423, 0.7547, 0.8362], ["O", 0.6109, 0.8996, 0.4877], ["O", 0.3708, 0.4446, 0.4245], ["Hf", 0.4236, 0.1538, 0.7722], ["Hf", 0.1896, 0.3452, 0.7721], ["Hf", 0.2203, 0.5661, 0.5276], ["Hf", 0.2, 0.7138, 0.4208], ["Al", 0.9299, 0.7602, 0.3336], ["O", 0.905, 0.5756, 0.6333], ["Al", 0.6921, 0.8894, 0.7351], ["O", 0.7579, 0.1918, 0.4601], ["O", 0.4923, 0.2457, 0.7064], ["O", 0.5446, 0.4836, 0.3565], ["O", 0.964, 0.7435, 0.5536], ["Al", 0.5326, 0.8942, 0.5436], ["H", 0.1352, 0.8747, 0.1999], ["H", 0.2737, 0.6994, 0.2588], ["H", 0.9412, 0.0793, 0.2866], ["H", 0.9949, 0.58, 0.2766], ["H", 0.9068, 0.1955, 0.8477], ["H", 0.5117, 0.6896, 0.9051], ["H", 0.2367, 0.9321, 0.9258], ["H", 0.5629, 0.5283, 0.8884]]}, "structure_after_r2scan": {"lattice_angstrom": [[11.424, 0.0, 0.0], [-5.712, 9.894, 0.0], [0.0, 0.0, 27.652]], "sites_fractional": [["W", 0.2525, 0.7178, 0.0596], ["Se", 0.9185, 0.3837, 0.9987], ["Se", 0.9186, 0.3836, 0.1198], ["W", 0.4196, 0.0503, 0.0594], ["Se", 0.0847, 0.7158, 0.9992], ["Se", 0.0843, 0.7154, 0.1196], ["W", 0.2523, 0.2186, 0.0591], ["Se", 0.919, 0.8837, 0.9991], ["Se", 0.9193, 0.8839, 0.12], ["W", 0.4185, 0.5503, 0.0595], ["Se", 0.0849, 0.2174, 0.9988], ["Se", 0.0858, 0.2178, 0.1197], ["W", 0.5857, 0.8843, 0.0601], ["Se", 0.2523, 0.5513, 0.999], ["Se", 0.2519, 0.5505, 0.1198], ["W", 0.5852, 0.3841, 0.0591], ["Se", 0.2523, 0.0512, 0.9995], ["Se", 0.253, 0.0521, 0.1192], ["W", 0.7526, 0.7171, 0.0596], ["Se", 0.4188, 0.3847, 0.9987], ["Se", 0.4187, 0.3838, 0.1198], ["W", 0.9191, 0.0506, 0.0595], ["Se", 0.5857, 0.7178, 0.9996], ["Se", 0.5855, 0.7167, 0.12], ["W", 0.7524, 0.2174, 0.0593], ["Se", 0.4207, 0.8836, 0.9996], ["Se", 0.4185, 0.8842, 0.1205], ["W", 0.918, 0.5497, 0.0594], ["Se", 0.5856, 0.2174, 0.9987], ["Se", 0.5857, 0.2175, 0.1196], ["W", 0.0853, 0.8831, 0.0595], ["Se", 0.7523, 0.5508, 0.9989], ["Se", 0.7517, 0.55, 0.1199], ["W", 0.0852, 0.384, 0.0592], ["Se", 0.7519, 0.05, 0.9992], ["Se", 0.7529, 0.0514, 0.1201], ["O", 0.6514, 0.3717, 0.3149], ["Al", 0.3913, 0.4328, 0.4884], ["O", 0.0248, 0.9389, 0.4817], ["Al", 0.1526, 0.0734, 0.8132], ["O", 0.2892, 0.9979, 0.3121], ["Al", 0.8745, 0.2203, 0.7013], ["Al", 0.349, 0.8819, 0.7233], ["Al", 0.4431, 0.5565, 0.3811], ["O", 0.1748, 0.8052, 0.6181], ["O", 0.8444, 0.9222, 0.7166], ["Al", 0.7578, 0.0227, 0.4595], ["Al", 0.0797, 0.822, 0.7585], ["O", 0.6826, 0.3714, 0.4111], ["O", 0.0054, 0.5529, 0.4058], ["O", 0.9882, 0.1961, 0.74], ["O", 0.0335, 0.7712, 0.2951], ["O", 0.2184, 0.4189, 0.7072], ["Al", 0.1894, 0.6428, 0.7928], ["Al", 0.6035, 0.7456, 0.4643], ["O", 0.3464, 0.2119, 0.3815], ["O", 0.7889, 0.7378, 0.6379], ["O", 0.2036, 0.2175, 0.4687], ["Al", 0.2599, 0.8588, 0.8495], ["Al", 0.6914, 0.2184, 0.4053], ["Hf", 0.4068, 0.1332, 0.5267], ["Al", 0.3095, 0.7684, 0.6231], ["O", 0.0374, 0.3746, 0.4991], ["O", 0.6206, 0.1515, 0.6403], ["O", 0.9372, 0.4729, 0.2818], ["Al", 0.723, 0.5537, 0.6407], ["O", 0.6144, 0.2673, 0.5529], ["Al", 0.2022, 0.9765, 0.6057], ["O", 0.0509, 0.1482, 0.8207], ["O", 0.4807, 0.0035, 0.7608], ["Hf", 0.7145, 0.8596, 0.3473], ["O", 0.8276, 0.2738, 0.3611], ["Al", 0.9304, 0.0323, 0.771], ["O", 0.0076, 0.673, 0.726], ["O", 0.7443, 0.7096, 0.3087], ["Hf", 0.6439, 0.3802, 0.8416], ["Al", 0.9122, 0.1694, 0.364], ["O", 0.0775, 0.229, 0.3801], ["O", 0.5816, 0.4522, 0.8915], ["O", 0.0968, 0.3964, 0.6032], ["O", 0.804, 0.2816, 0.7537], ["Al", 0.1346, 0.4575, 0.6609], ["O", 0.78, 0.8584, 0.467], ["O", 0.2734, 0.0247, 0.8309], ["O", 0.2615, 0.4165, 0.5269], ["O", 0.3619, 0.7434, 0.5654], ["O", 0.7025, 0.0547, 0.7115], ["O", 0.2632, 0.8681, 0.9105], ["O", 0.2879, 0.7139, 0.7405], ["Al", 0.9677, 0.2344, 0.5906], ["Hf", 0.4091, 0.6212, 0.7143], ["O", 0.3322, 0.5247, 0.789], ["Al", 0.5854, 0.4009, 0.5623], ["O", 0.8439, 0.9053, 0.5681], ["O", 0.1297, 0.7532, 0.4862], ["O", 0.543, 0.7485, 0.771], ["Hf", 0.3274, 0.0139, 0.3793], ["O", 0.8337, 0.4679, 0.8278], ["O", 0.3465, 0.0486, 0.4629], ["O", 0.3436, 0.5974, 0.3474], ["Al", 0.5909, 0.9765, 0.6573], ["O", 0.5611, 0.8462, 0.3158], ["O", 0.8961, 0.8528, 0.3777], ["O", 0.8637, 0.0517, 0.3135], ["O", 0.3659, 0.1178, 0.61], ["O", 0.1259, 0.7542, 0.8097], ["O", 0.8999, 0.1406, 0.6457], ["Al", 0.5285, 0.3075, 0.3688], ["O", 0.8545, 0.4608, 0.4871], ["O", 0.8694, 0.6685, 0.4563], ["O", 0.4092, 0.9048, 0.6632], ["O", 0.7598, 0.9845, 0.7917], ["O", 0.7317, 0.4929, 0.703], ["Al", 0.6512, 0.1413, 0.5767], ["O", 0.1487, 0.8759, 0.4116], ["O", 0.5862, 0.7188, 0.4003], ["O", 0.8365, 0.2242, 0.8402], ["O", 0.2687, 0.2127, 0.7758], ["O", 0.5131, 0.6502, 0.8734], ["O", 0.6885, 0.5693, 0.5716], ["Al", 0.1979, 0.862, 0.2745], ["O", 0.5411, 0.3725, 0.7845], ["Al", 0.8246, 0.4117, 0.328], ["O", 0.3409, 0.8329, 0.3775], ["O", 0.046, 0.1577, 0.5578], ["O", 0.0491, 0.5796, 0.5542], ["O", 0.276, 0.622, 0.6543], ["O", 0.0712, 0.9779, 0.6381], ["Al", 0.8414, 0.5216, 0.4242], ["Al", 0.4403, 0.6754, 0.823], ["Al", 0.2293, 0.2604, 0.4073], ["O", 0.2443, 0.9495, 0.7359], ["Al", 0.8023, 0.7376, 0.5723], ["Al", 0.9499, 0.0066, 0.5203], ["O", 0.0224, 0.9346, 0.7807], ["O", 0.2128, 0.9875, 0.5422], ["O", 0.2043, 0.8851, 0.2125], ["Al", 0.9028, 0.526, 0.6958], ["Al", 0.9047, 0.8311, 0.4395], ["Hf", 0.6782, 0.1051, 0.7854], ["O", 0.4998, 0.0268, 0.5409], ["Al", 0.1047, 0.2629, 0.5027], ["O", 0.9679, 0.408, 0.6866], ["O", 0.2678, 0.6315, 0.4659], ["O", 0.7689, 0.0249, 0.395], ["O", 0.282, 0.7599, 0.2819], ["O", 0.5696, 0.182, 0.8246], ["O", 0.5333, 0.1438, 0.3778], ["O", 0.5044, 0.5216, 0.7042], ["Al", 0.0192, 0.6713, 0.5969], ["O", 0.9214, 0.1141, 0.483], ["Hf", 0.8933, 0.947, 0.6447], ["Al", 0.5626, 0.4152, 0.7224], ["O", 0.5231, 0.6005, 0.496], ["O", 0.8255, 0.2273, 0.5591], ["O", 0.6276, 0.9618, 0.5951], ["Al", 0.507, 0.2142, 0.6461], ["O", 0.0799, 0.462, 0.7959], ["Al", 0.9055, 0.3781, 0.8053], ["O", 0.5669, 0.8107, 0.6834], ["Al", 0.6755, 0.5379, 0.3247], ["O", 0.8314, 0.5761, 0.3568], ["Al", 0.9628, 0.6336, 0.506], ["O", 0.4528, 0.3358, 0.5202], ["Al", 0.1724, 0.9265, 0.4782], ["Al", 0.8622, 0.3137, 0.501], ["Al", 0.3895, 0.7594, 0.3302], ["O", 0.5746, 0.3857, 0.6281], ["O", 0.3283, 0.7421, 0.8355], ["O", 0.5923, 0.8893, 0.4877], ["O", 0.3535, 0.4333, 0.425], ["Hf", 0.4098, 0.1428, 0.7737], ["Hf", 0.1751, 0.3339, 0.7722], ["Hf", 0.2032, 0.5529, 0.5289], ["Hf", 0.1812, 0.7027, 0.4215], ["Al", 0.9128, 0.7502, 0.3342], ["O", 0.8889, 0.5652, 0.6347], ["Al", 0.6764, 0.8775, 0.7354], ["O", 0.7418, 0.1808, 0.4608], ["O", 0.4791, 0.2343, 0.7078], ["O", 0.5282, 0.4722, 0.3574], ["O", 0.9455, 0.7308, 0.5547], ["Al", 0.5155, 0.8831, 0.5439], ["H", 0.1224, 0.8755, 0.1993], ["H", 0.2603, 0.6945, 0.2565], ["H", 0.9175, 0.0677, 0.285], ["H", 0.9833, 0.5701, 0.2783], ["H", 0.8925, 0.1863, 0.8494], ["H", 0.5164, 0.6922, 0.9039], ["H", 0.2582, 0.9415, 0.9255], ["H", 0.5533, 0.5202, 0.8905]]}, "definitions": "The barrier for holes is the channel's valence edge less the insulator's, and that for electrons is the insulator's conduction edge less the channel's. By our own rule, the glass's valence edge passes over one filled level for every 20 anions, which in oxides usually puts it 0.2 to 0.7 eV under the highest, and with nitrogen can put it further. Its conduction edge passes over up to as many empty levels that are spread over fewer than ten atoms.", "run_times": ["r²SCAN and HSE06 on the channel in our DFT code, 2 runs (3 to 12 atoms): 24 to 45 s each on 16 vCPUs (AMD EPYC, Intel Xeon).", "melt, quench and vibrations of the glass with PET-MAD, 6 runs (117 atoms): 940 to 1,363 s each on 4 vCPUs (Intel Xeon).", "r²SCAN relaxation of the glass in our DFT code, 6 runs (117 atoms): 84 to 136 s each on 16 vCPUs (AMD EPYC).", "levels of the glass in our DFT code, once with HSE06 and twice with dielectric-dependent PBE0, 6 runs (117 atoms): 218 to 411 s each on 16 vCPUs (AMD EPYC).", "melt and quench of the film with PET-MAD, 16 runs (155 atoms): 2,540 to 5,944 s each on 4 vCPUs (AMD EPYC).", "relaxation of the sheet on the film with PET-MAD and D3, 16 runs (191 atoms): 163 to 2,633 s each on 4 vCPUs (AMD EPYC, Intel Xeon).", "r²SCAN+rVV10 relaxation of the stack in our DFT code, 16 runs (191 atoms): 76 to 162 s each on 16 vCPUs (AMD EPYC, Intel Xeon)."]}